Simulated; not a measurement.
{"property": "adsorption energy beyond DFT", "adsorbate": "HfCl4", "adsorbate_name": "hafnium tetrachloride", "adsorbate_formula": "Cl4Hf", "surface": "Ru(0001), with a full layer of H in fcc hollows", "series": ["Adsorption of compounds of Hf on Ru(0001), with a full layer of H in fcc hollows, changing the ligands", "Adsorption of the compounds MCl4 on Ru(0001), with a full layer of H in fcc hollows, changing the central atom M", "Adsorption of HfCl4 on Ru(0001), changing how the surface is ended"], "definition": "The energy of the slab with one adsorbate, less those of the relaxed clean slab and the free adsorbate, so that a negative one means binding. It has no zero-point, thermal or spin–orbit term.", "slab": "The slab was cut from the bulk crystal, with 4 atomic layers. The lowest 2 are held at the bulk's places. Its cell has 64 Ru and 16 H, and one adsorbate on one side, which is 0.99 per nm².", "structures": "A value beyond DFT is from single points on r²SCAN+rVV10's lattice and structures, and not at its own minimum. The structure with the adsorbate is the lowest found in which it stays whole, from poses that learned potentials proposed. No atom of it is within bonding distance of the surface, and it has no ordinary hydrogen bond.", "methods": {"RPA": "Exact exchange and the RPA's correlation on PBEsol's orbitals, with PAW, cutoffs of 570 eV for the orbitals and 200 eV for the response, and the DFT code's own corrections for that cutoff and for the mesh. It takes the whole slab, without spin, in a cell 26 Å high, with a shifted 2×2 mesh, and the free adsorbate in a box. The slab has Fermi–Dirac smearing of 0.1 eV.", "the functionals": "Plane-wave PAW DFT, with a dipole correction and Gaussian smearing of 0.2 eV, extrapolated to none. r²SCAN+rVV10 relaxed the slabs at a cutoff of 570 eV with a shifted 2×2 mesh, and their energies are single points with a shifted 3×3 mesh. rev-vdW-DF2 and vdW-DF2 each relaxed the lowest structure and its references again, with no search of its own (so a looser form may be lower in it) and with the slab scaled to its own lattice, at 510 eV (570 for vdW-DF2). The free adsorbate is in a box, at Γ with 0.01 eV of smearing. The DFT code's cutoffs are the middle of a smooth edge, and its single points have its search for lower electronic states. The slab's runs have no spin."}, "known_errors": {"beyond DFT": "This sort of face and adsorbate is unchecked against measurements. Against 16 measured energies of NH₃ and small organic molecules on Cu, Ag, Au and Pt, RPA erred by 0.12 eV (18%) on average, and missed our marks for changes between like cases; r²SCAN+rVV10 erred by 0.22 eV (31%) in the same cases. In tests of convergence alone, a finer mesh or a higher response cutoff moved the RPA by 0.01 eV (1%) on average.", "the functionals": "This sort of face wasn't checked against measurements. On others r²SCAN+rVV10 mostly bound small adsorbates too strongly, with mean errors of 23% for atoms, radicals and CO on bare metals, 31% for other molecules there and 41% on bare conducting compounds. Against the RPA on its own structures, on Cu, Ru, Mo and TiN, r²SCAN+rVV10 bound molecules more strongly by 0.42 eV on average (44%, in 38 cases), and atoms and radicals by 0.45 eV (12%, in 17). rev-vdW-DF2 did so by 21% and 13%. In 70 random cases, two searches that were at least as thorough as this one differed by over 0.05 eV in five (by up to 1.2 eV, or about 50%), and in a sixth only one of them found a minimum with the molecule whole. So a lower structure is missed in a few per cent or more. In 25 cases, 1.3 to 2 times the area moved the energy by 0.02 eV on average (1%), and 0.19 at most. On ten metallic faces two more held layers moved CO's and O's energies by 0.06 eV on average (2%), and by 0.13 at most."}, "adsorption_energy_eV": {"RPA": -0.42, "r²SCAN+rVV10": -0.5, "rev-vdW-DF2": -0.41, "vdW-DF2": -0.41}, "agreement": "All the methods agree on the sign.", "structure": {"about": "In Å, from the slab's nearest atom, with z along the outward normal.", "cell_ang": [[10.788, 0.0, 0.0], [-5.394, 9.343, 0.0], [0.0, 0.0, 28.0]], "adsorbate": ["Hf -2.68 -0.03 3.55", "Cl -2.68 -0.03 5.84", "Cl -2.68 -2.21 2.83", "Cl -4.58 1.07 2.82", "Cl -0.79 1.07 2.83"], "nearest_atoms_of_the_slab": ["H 0.00 0.00 0.00", "H -1.35 -2.33 0.00", "H -5.41 0.00 0.00", "H -4.05 2.35 0.00", "H -4.06 -2.33 0.00", "H -1.36 2.35 0.00", "H -2.70 0.01 0.01", "H -2.70 -4.66 0.01", "H 1.34 2.34 0.01", "H -6.75 2.34 0.01", "Ru -4.05 0.79 -1.03"]}, "run_times": ["the RPA on PBEsol's orbitals, in the DFT code, 2 runs (80 to 85 atoms): 214 to 216 s each on one H200.", "the RPA on PBEsol's orbitals, for the free adsorbate, in the DFT code (5 atoms): 23 s on one H100."]}